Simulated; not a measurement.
{"step": "the O vacancy + H₂ → 2 H on its cations", "site": "a vacancy of O", "place": "0.8 Å into the amorphous Al₂O₃ from interface 1, the Ga face, (0001), of GaN under Al₂O₃", "stack": "Al₂O₃ on GaN(0001)", "series": ["the reactions of one O vacancy (at O157, a vacancy of O) in a stack of Al₂O₃ on GaN(0001), by the reagent", "the step the O vacancy + H₂ → 2 H on its cations, at the O vacancy of amorphous Al₂O₃ in a stack of Al₂O₃ on GaN(0001), by its depth at interface 1, the Ga face, (0001), of GaN under Al₂O₃"], "model": "The clean cell has 285 atoms and is 11.5 × 11.5 Å in the plane. It repeats 13 Å of GaN and 11 Å of amorphous Al₂O₃, with no vacuum. The cell is a periodic stack of 13 Å of GaN(0001), at its own r²SCAN lattice in the plane, and 11 Å of amorphous Al₂O₃, of about 3.2 g/cm³. The channel's two faces have 14 Ga–O, 12 N–Al, 3 N–H and 1 Ga–H bonds. The film has just enough oxygen to close every shell. The learned potentials NEP89 and PET-MAD melted the film and cooled it over about 110 ps, with restraints that kept the faces' chosen bonds, the layers and a small dipole, and hindered its crystallising. It was chosen from several such quenches for a clean gap and a weak field in the channel, in r²SCAN. r²SCAN made and undid 24 defects in it, to let it settle, and relaxed its atoms and its period. A real interface has many local structures, and this is only one model. The disorder of so small a cell leaves a built-in field of about 0.9 V/nm in the film, in HSE06, which shifts its levels with depth. The Al₂O₃ has partly ordered, following the crystal, with its O in five planes, so it is no true glass, though its band edges are taken as the glass's.", "method": "Plane-wave PAW DFT in our DFT code, with waves that fade out about a cutoff of 510 eV and end at 561, the one k-point (¼, ¼, ¼) and 0.01 eV of Gaussian smearing. A model of springs sketched routes for this step, with its possible partners and the sides from which they meet. PET-MAD and another learned potential followed those, and proposed 3 routes. The meta-GGA r²SCAN took a single point at each one's top, and relaxed the ends of the lowest 2, with all atoms free in a fixed lattice. It ran a climbing-image nudged elastic band of five inner images on 2 of them, and the one with about the lowest top is given, with a preference for the named bonds and for low ends. The screened hybrid HSE06 then relaxed that route's ends and band again. The values in the double range-separated hybrid HISS are single points on HSE06's structures. The values in r²SCAN+rVV10 and the GGA RPBE are single points on r²SCAN's structures. The periodic images of each stage's fitted dipole are removed by this study's own model of layered dielectrics. Every functional's start, top and end were solved with a search for lower electronic states. This is one step at one site of one model, and another mechanism can be lower. The energies have no vibrations, tunnelling or temperature.", "known_errors": "Against 10 measured activation energies of H₂'s reaction with dangling bonds and of the H's loss, with zero-point terms, HSE06 was 0.35 eV off on average (16% of their size). That missed our marks, but beat predicting no change between like cases. The others' mean misses were: HISS 0.36 eV (17%), r²SCAN 0.39 eV (18%). At the Si and Ge of a channel, its barriers counted from H₂ in the gas were on average 0.33 eV too low (21%), and its energies to free an H atom 0.48 eV too high (18%). Some of the measured barriers count from H₂ dissolved in the oxide, which could move that first error by 0.1 eV (6%) either way. Those are all in Si, SiGe, SiC or SiO₂, and no other material's, passivant's or step's energy was checked. In 162 cases drawn at random, a wider search from another seed found a top over 0.1 eV lower in r²SCAN for 11, by up to 1.05 eV (65% of its barrier). In 124 cases, VASP's r²SCAN barrier on the same structures differed by 0.01 eV on average (0.9%). A site alone was relaxed once from the clean stack's structure, with no search for lower forms. ", "notes": ["The two paths differ in whether O212–Al228 changes, so some of the functionals' spread may come from that."], "conventions": "The reaction energy is the end's less the start's. Each is this route's own local minimum, with the reactants or the products side by side, and their lowest form can lie well under it. Atoms keep their numbers in the clean stack, but for added ones and the site's own H, which follow those, and z runs across the layers. Each near atom is given in one periodic image, so a bond may cross the cell's edge. An IAO charge is an atom's charge in our DFT code's intrinsic atomic orbitals.", "bonds_in_HSE06": {"broken": ["Ga142–Al214", "O212–Al228", "O238–Al279", "H286–H287"], "formed": ["Ga142–H286", "Al200–H286", "Al214–O238", "Al214–H287"]}, "barrier_eV": {"HSE06": 1.25, "HISS": 1.34, "r²SCAN": 1.25, "r²SCAN+rVV10": 1.25, "RPBE": 1.3}, "reverse_barrier_eV": {"HSE06": 2.16, "HISS": 2.37, "r²SCAN": 2.16, "r²SCAN+rVV10": 2.14, "RPBE": 1.98}, "reaction_energy_eV": {"HSE06": -0.9, "HISS": -1.03, "r²SCAN": -0.91, "r²SCAN+rVV10": -0.89, "RPBE": -0.68}, "eV over the neutral site alone and H₂ in the gas": {"start": {"HSE06": 0.82, "HISS": 0.77, "r²SCAN": 0.74, "r²SCAN+rVV10": 0.63, "RPBE": 1.12}, "top": {"HSE06": 2.07, "HISS": 2.11, "r²SCAN": 2.0, "r²SCAN+rVV10": 1.88, "RPBE": 2.43}, "end": {"HSE06": -0.09, "HISS": -0.26, "r²SCAN": -0.17, "r²SCAN+rVV10": -0.26, "RPBE": 0.45}}, "agreement_of_the_functionals": {"spread_of_the_barrier": "0.09 eV, or 7% of HSE06's barrier", "all_give_the_reaction_energy_one_sign": true}, "paths": {"HSE06": {"distance_along_it_angstrom": [0.0, 1.06, 2.27, 3.62, 5.09, 5.65, 7.92], "uncorrected_energy_eV": [0.0, 0.0, 0.21, 1.26, -0.23, -0.3, -0.91], "lengths_angstrom": {"Ga142–Al214": [2.69, 2.69, 2.79, 3.53, 3.61, 3.61, 3.51], "Ga142–H286": [2.5, 3.16, 2.79, 2.24, 1.72, 1.62, 1.64], "Al200–H286": [2.85, 3.29, 3.49, 3.58, 3.47, 3.17, 1.88], "O212–Al228": [2.23, 2.26, 2.59, 2.67, 2.69, 2.67, 2.56], "Al214–O238": [3.04, 3.04, 2.68, 1.91, 1.95, 1.98, 1.93], "Al214–H287": [3.16, 2.65, 2.84, 3.05, 2.0, 1.75, 1.67], "O238–Al279": [1.93, 1.93, 2.07, 2.48, 2.44, 2.5, 2.64], "H286–H287": [0.74, 0.74, 0.74, 1.13, 2.26, 2.15, 2.23]}}, "r²SCAN": {"distance_along_it_angstrom": [0.0, 0.93, 1.85, 2.91, 4.32, 5.71, 7.08], "uncorrected_energy_eV": [0.0, 0.06, 0.1, 1.25, -0.15, -0.33, -0.91], "lengths_angstrom": {"Ga142–Al214": [2.68, 2.67, 2.69, 2.99, 3.43, 3.5, 3.5], "Ga142–H286": [2.47, 2.94, 2.66, 2.15, 1.7, 1.6, 1.63], "Al200–H286": [2.86, 3.17, 3.49, 3.6, 3.5, 2.87, 1.88], "Al214–O238": [3.01, 3.01, 3.0, 2.91, 2.26, 1.96, 1.93], "Al214–H287": [3.17, 2.59, 2.71, 2.22, 1.76, 1.64, 1.67], "O238–Al279": [1.93, 1.93, 1.94, 1.94, 2.11, 2.52, 2.63], "H286–H287": [0.74, 0.73, 0.74, 1.21, 2.22, 2.19, 2.24]}}}, "hydrogen's_vibrations_in_r²SCAN": {"moving_atoms_with_all_others_held": ["H286", "H287"], "harmonic_modes_per_cm": {"start": [309, 382, 502, 632, 711, 4362], "top": ["1267i", 770, 791, 1052, 1088, 1606], "end": [676, 757, 1043, 1108, 1581, 1727], "H₂ in the gas": [4437]}, "zero_point_energy_to_add_eV": {"barrier": {"H": -0.099, "D": -0.07}, "top_over_H₂_in_the_gas": {"H": 0.05, "D": 0.04}, "reverse_barrier": {"H": -0.098, "D": -0.069}, "reaction_energy": {"H": 0.0, "D": 0.0}}}, "rates": {"about": "Estimates as (kT/h) exp(−barrier/kT), with any zero-point term above, and with no entropy or tunnelling. They are for atoms that already lie as at that end, so the supply of a reactant isn't in them. A barrier under 0.15 eV has none, nor has a path with no top between its ends, or an end that is held or that lies over a dip. The isotope ratio is from the harmonic partition functions of the modes above. An error of 0.1 eV is a factor of 18 at 125 °C, and of 6 at 400 °C.", "forward at 125 °C": {"log10_per_second": {"HSE06": -1.7, "HISS": -2.8, "r²SCAN": -1.7, "r²SCAN+rVV10": -1.7, "RPBE": -2.3}, "spread_in_decades": 1.1, "rate_over_that_with_D_for_every_moving_H": 3.7}, "forward at 400 °C": {"log10_per_second": {"HSE06": 4.5, "HISS": 3.9, "r²SCAN": 4.5, "r²SCAN+rVV10": 4.5, "RPBE": 4.2}, "spread_in_decades": 0.6, "rate_over_that_with_D_for_every_moving_H": 2.6}, "reverse at 125 °C": {"log10_per_second": {"HSE06": -13.2, "HISS": -15.8, "r²SCAN": -13.2, "r²SCAN+rVV10": -12.9, "RPBE": -10.9}, "spread_in_decades": 4.9, "rate_over_that_with_D_for_every_moving_H": 2.4}, "reverse at 400 °C": {"log10_per_second": {"HSE06": -2.3, "HISS": -3.9, "r²SCAN": -2.3, "r²SCAN+rVV10": -2.1, "RPBE": -0.9}, "spread_in_decades": 3.0, "rate_over_that_with_D_for_every_moving_H": 1.8}}, "electrons_in_HSE06": {"gap of GaN, eV": 3.21, "start": {"iao_charges": {"H286": -0.02, "H287": 0.04, "Al214": 1.05, "Ga142": 0.44, "Al200": 1.26}, "localised orbitals over the valence edge of GaN": [{"eV": 0.77, "spin": "both", "filling": 1.0, "largest_shares": {"Ga142": 0.24, "Al214": 0.19, "N128": 0.1, "H286": 0.06}}, {"eV": 5.28, "spin": "both", "filling": 0.0, "largest_shares": {"Ga142": 0.07, "Al214": 0.06, "Al200": 0.04, "O156": 0.03}}]}, "top": {"iao_charges": {"H286": -0.16, "H287": 0.04, "Al214": 1.29, "Ga142": 0.49, "Al200": 1.23}, "localised orbitals over the valence edge of GaN": [{"eV": 1.75, "spin": "both", "filling": 1.0, "largest_shares": {"H286": 0.25, "H287": 0.15, "Ga142": 0.13, "N128": 0.05}}]}, "end": {"iao_charges": {"H286": -0.18, "H287": -0.27, "Al214": 1.19, "Ga142": 0.76, "Al200": 1.23}, "localised orbitals over the valence edge of GaN": [{"eV": -0.26, "spin": "both", "filling": 1.0, "largest_shares": {"H287": 0.28, "H286": 0.09, "N129": 0.07, "O156": 0.06}}]}}, "ends_in_HSE06": {"start": [{"atom": "H286", "bonds_angstrom": {"H287": 0.741}}, {"atom": "H287", "bonds_angstrom": {"H286": 0.741}}, {"atom": "Al214", "bonds_angstrom": {"O177": 1.777, "O156": 1.816, "O206": 1.839, "Ga142": 2.694}, "bond_angles_degrees": [95.9, 96.7, 106.4, 115.9, 118.4, 124.8]}, {"atom": "Ga142", "bonds_angstrom": {"N128": 1.984, "N129": 2.019, "N124": 2.028, "Al214": 2.694}, "bond_angles_degrees": [90.3, 101.2, 103.5, 105.0, 114.2, 137.2]}, {"atom": "Al200", "bonds_angstrom": {"O162": 1.807, "O278": 1.838, "O232": 1.848, "O161": 1.906, "O177": 1.912}}], "end": [{"atom": "H286", "bonds_angstrom": {"Ga142": 1.637, "Al200": 1.884}, "bond_angles_degrees": [138.0]}, {"atom": "H287", "bonds_angstrom": {"Al214": 1.666}}, {"atom": "Al214", "bonds_angstrom": {"H287": 1.666, "O177": 1.818, "O156": 1.868, "O206": 1.927, "O238": 1.93}}, {"atom": "Ga142", "bonds_angstrom": {"H286": 1.637, "N128": 1.935, "N124": 1.962, "N129": 1.967}, "bond_angles_degrees": [96.3, 107.8, 108.5, 109.4, 111.7, 122.1]}, {"atom": "Al200", "bonds_angstrom": {"O278": 1.862, "O162": 1.867, "O161": 1.875, "H286": 1.884, "O177": 1.923, "O232": 1.926}}]}, "near_atoms_in_HSE06_angstrom": {"start": {"H287": [-0.8, 0.63, 1.24], "H286": [-0.31, 0.33, 0.76], "Ga142": [0.55, -0.62, -1.37], "Al200": [2.5, 0.54, 1.15], "N129": [0.89, 1.19, -2.18], "N124": [-1.25, -1.09, -2.17], "O206": [-0.47, -1.87, 1.92], "O278": [1.35, 1.5, 2.22], "O154": [-2.81, -0.27, 0.41], "O158": [-0.42, 2.84, 0.34], "O162": [2.37, 2.02, 0.13], "Al276": [-2.11, -1.72, 1.17], "Al214": [1.09, -1.88, 0.95], "Al228": [1.2, 3.06, 1.17], "O177": [2.09, -1.04, 2.16], "N128": [1.85, -1.8, -2.31], "O153": [-1.89, -3.09, 0.09], "O161": [3.61, -0.59, 0.09], "O197": [-2.27, 1.53, 2.49], "Ga138": [-1.73, -2.89, -1.74], "O156": [1.83, -3.36, 0.2], "Al230": [-1.83, 3.05, 1.56], "O207": [-0.32, 0.16, 4.03], "Ga146": [3.56, -1.21, -1.67], "Al174": [-0.47, -1.56, 3.67], "Ga141": [1.43, -3.55, -1.66], "O232": [4.06, 0.61, 2.13], "N123": [-0.35, -4.14, -2.23], "O238": [1.2, -4.62, 2.27], "Al255": [3.53, -0.72, 3.36], "O212": [-0.29, 4.11, 2.47], "Al211": [5.21, -0.39, 0.92], "Al279": [2.65, -4.86, 1.02], "Al283": [1.38, -4.14, 3.98]}, "top, those over 0.1 Å from the start": {"H287": [0.0, 0.0, 0.0], "H286": [-0.86, 0.66, -0.31], "Ga142": [0.59, -0.57, -1.49], "Al200": [2.4, 0.24, 1.11], "O206": [-0.55, -1.83, 2.05], "O278": [1.26, 1.25, 2.21], "O154": [-2.86, -0.28, 0.53], "O158": [-0.37, 2.9, 0.42], "O162": [2.38, 1.82, 0.14], "Al214": [1.05, -2.46, 1.45], "Al228": [1.25, 2.75, 1.18], "O177": [2.09, -1.27, 2.23], "O161": [3.61, -0.72, 0.1], "O197": [-2.24, 1.63, 2.52], "O207": [-0.45, 0.15, 4.12], "Al174": [-0.62, -1.58, 3.81], "O232": [3.98, 0.5, 2.14], "O238": [0.97, -4.15, 2.33], "O212": [-0.41, 4.29, 2.6], "Al279": [2.84, -4.82, 0.85], "Al283": [1.37, -4.05, 4.08]}, "end, those over 0.1 Å from the start": {"H287": [0.26, -2.28, -0.17], "H286": [0.88, -0.15, 0.02], "Ga142": [0.56, -0.51, -1.54], "Al200": [2.37, 0.31, 1.08], "N129": [0.93, 1.29, -2.26], "O206": [-0.61, -1.84, 2.08], "O278": [1.27, 1.34, 2.17], "O154": [-2.74, -0.2, 0.44], "O162": [2.44, 1.92, 0.13], "Al214": [1.02, -2.52, 1.3], "Al228": [1.28, 2.89, 1.12], "O177": [2.04, -1.26, 2.13], "O153": [-2.03, -3.04, 0.11], "O156": [2.15, -3.54, 0.22], "O207": [-0.45, 0.16, 4.1], "Al174": [-0.64, -1.58, 3.82], "Ga141": [1.45, -3.51, -1.55], "O232": [3.98, 0.51, 2.12], "O238": [0.91, -4.16, 2.3], "Al255": [3.46, -0.83, 3.32], "O212": [-0.37, 4.25, 2.52], "Al279": [2.94, -5.0, 0.83], "Al283": [1.34, -4.03, 4.03]}}, "other_routes_in_r²SCAN": ["Its top lies 0.00 eV over the given one's."], "run_times": ["r²SCAN relaxation in our DFT code (285 atoms): 92 s on 16 vCPUs (AMD EPYC).", "r²SCAN single point with a search for lower states in our DFT code, 5 runs (284 to 286 atoms): 141 to 284 s each on 16 vCPUs (AMD EPYC, Intel Xeon).", "sketches of the reaction's routes from a model of springs: 2 s on 2 vCPUs (AMD EPYC).", "searches for saddles and their ends with a learned potential, and not DFT (286 atoms): 38 s on one shared H100.", "r²SCAN single point in our DFT code, 3 runs (286 atoms): 44 to 149 s each on 16 vCPUs (AMD EPYC, AMD EPYC 9755, Intel Xeon).", "r²SCAN relaxation of a reaction's end in our DFT code, 7 runs (284 to 286 atoms): 81 to 477 s each on 16 vCPUs (AMD EPYC, Intel Xeon, Intel Xeon 6975P-C).", "search of the reaction's routes with the learned potential PET-MAD (286 atoms): 1,454 s on 16 vCPUs (AMD EPYC).", "r²SCAN elastic band in our DFT code, 2 runs (286 atoms): 2,145 to 3,596 s each on 16 vCPUs (Intel Xeon).", "HSE06 relaxation in our DFT code (285 atoms): 342 s on 16 vCPUs (AMD EPYC).", "HSE06 single point with a search for lower states in our DFT code, 5 runs (284 to 286 atoms): 611 to 2,154 s each on 32 vCPUs (AMD EPYC, Intel Xeon).", "HSE06 relaxation of a reaction's end in our DFT code, 2 runs (286 atoms): 15 to 17 s each on one H100.", "HSE06 elastic band in our DFT code (286 atoms): 157 s on one H100.", "HSE06 relaxation of a reaction's end in our DFT code (284 atoms): 580 s on 16 vCPUs (Intel Xeon).", "HISS single point with a search for lower states in our DFT code, 5 runs (284 to 286 atoms): 607 to 2,519 s each on 32 vCPUs (AMD EPYC, AMD EPYC 9755, Intel Xeon).", "RPBE single point with a search for lower states in our DFT code, 5 runs (284 to 286 atoms): 106 to 342 s each on 16 vCPUs (AMD EPYC, Intel Xeon).", "r²SCAN+rVV10 single point with a search for lower states in our DFT code, 5 runs (284 to 286 atoms): 160 to 351 s each on 16 vCPUs (AMD EPYC, Intel Xeon).", "r²SCAN displacements of hydrogen in our DFT code, 3 runs (286 atoms): 636 to 1,442 s each on 16 vCPUs (Intel Xeon)."]}